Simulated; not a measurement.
{"property": "adsorption energy", "adsorbate": "SiF4", "adsorbate_name": "silicon tetrafluoride", "adsorbate_formula": "F4Si", "surface": "bare NiAl(110)", "series": ["Adsorption of the compounds SiX4 on bare NiAl(110), changing the ligands", "Adsorption of the compounds MF4 on bare NiAl(110), changing the central atom M", "Adsorption of SiF4 on bare silicides and aluminides, changing the compound"], "definition": "The energy of the slab with one adsorbate, less those of the relaxed clean slab and the free adsorbate, so that a negative one means binding. It has no zero-point, thermal or spin–orbit term.", "method": "Plane-wave PAW DFT, with a dipole correction and Gaussian smearing of 0.2 eV, extrapolated to none. r²SCAN+rVV10 relaxed the slabs at a cutoff of 570 eV with a shifted 2×2 mesh, and their energies are single points with a Γ-centred 3×3 mesh. rev-vdW-DF2 and vdW-DF2 each relaxed the lowest structure and its references again, with no search of its own (so a looser form may be lower in it) and with the slab scaled to its own lattice, at 510 eV (570 for vdW-DF2). The free adsorbate is in a box, at Γ with 0.01 eV of smearing. The DFT code's cutoffs are the middle of a smooth edge, and its single points have its search for lower electronic states. The slab's runs have no spin.", "slab": "The slab was cut from the bulk crystal, with 4 atomic layers. The lowest 2 are held at the bulk's places. Its cell has 32 Ni and 32 Al, and one adsorbate on one side, which is 1.08 per nm².", "search": "The learned potential PET-MAD with D3 and another learned potential proposed poses from 208 starts and 48 further moves. DFT took a few steps in 10 trials, and went on to relax 4. The search was for the whole molecule, and didn't look for its reactions, whose products may lie much lower. Starts were put in contact, so a barrier may lie between the gas and a structure here.", "known_errors": "Against 16 measured energies of NH₃ and small organic molecules on Cu, Ag, Au and Pt, r²SCAN+rVV10 failed our check. It missed them by 0.22 eV on average (31% of their mean), always binding too strongly, and changes between like cases by 0.22 eV (42%). The other methods' errors in the energies were 11% in rev-vdW-DF2, 34% in vdW-DF2 and 55% in RPBE (4 cases). None of those adsorbates had F or Si. Against the RPA on its own structures, on Cu, Ru, Mo and TiN, r²SCAN+rVV10 bound molecules more strongly by 0.42 eV on average (44%, in 38 cases), and atoms and radicals by 0.45 eV (12%, in 17). rev-vdW-DF2 did so by 21% and 13%. In 70 random cases, two searches that were at least as thorough as this one differed by over 0.05 eV in five (by up to 1.2 eV, or about 50%), and in a sixth only one of them found a minimum with the molecule whole. So a lower structure is missed in a few per cent or more. In 25 cases, 1.3 to 2 times the area moved the energy by 0.02 eV on average (1%), and 0.19 at most. On ten metallic faces two more held layers moved CO's and O's energies by 0.06 eV on average (2%), and by 0.13 at most.", "doubts": ["Some of these results are doubtful; see the notes after them."], "adsorption_energy_eV": {"r²SCAN+rVV10": -0.58, "rev-vdW-DF2": -0.53, "vdW-DF2": null}, "why_null": {"vdW-DF2": "It didn't keep this form in that functional. It is split into F3Si (bonded to the surface's Al and Ni) and F (bonded to the surface's Al). Within the adsorbate 1 Si–F bond opened."}, "agreement": "The 2 functionals agree on the sign. They span 0.05 eV, or 9% of r²SCAN+rVV10's value.", "in_r²SCAN+rVV10": {"geometry": {"about": "A bond here is a distance within 0.4 Å of the sum of two covalent radii, or 0.3 Å with H.", "binding": "Its Si is bonded to 1 Ni of the surface; 2 of its F are each bonded to 1 Al of the surface.", "bonds_to_the_surface": {"adsorbate Si (which had bonds to 4 F) to surface Ni": {"ang": [2.2], "bond_index_ICOBI": [0.45]}, "adsorbate F (which had bonds to 1 Si) to surface Al": {"ang": [1.82, 1.83], "bond_index_ICOBI": [0.36, 0.35]}}, "height_of_its_lowest_Si_over_the_outermost_Al_and_Ni_ang": 2.06, "its_most_changed_bonds_free_and_adsorbed_ang": {"Si–F": [[1.559, 1.93], [1.559, 1.92], [1.559, 1.587], [1.559, 1.587]]}, "largest_move_in_the_slab_but_for_H_ang": {"Al": 0.24}, "shortest_distance_to_its_periodic_images_ang": 6.05}, "parts_of_the_energy_eV": {"straining_the_slab": 0.31, "straining_the_adsorbate": 5.27, "between_its_periodic_images_without_the_slab": 0.02, "joining_the_two_in_those_shapes": -6.18}, "rVV10's_term_within_the_whole_eV": -0.3, "bader_charges_e": {"net_on_the_adsorbate's_atoms": -1.04, "at_its_closest_bonds_before_and_after": {"adsorbate Si (which had bonds to 4 F)": [3.4, 2.55], "surface Ni": [-1.81, -2.05], "adsorbate F (which had bonds to 1 Si)": [-0.85, -0.93], "surface Al": [1.51, 1.9]}}, "dipole_of_the_free_adsorbate_debye": 0.0, "work_function_clean_and_covered_eV": [4.87, 5.59], "d_band_centre_of_the_clean_site_from_the_fermi_level_eV": {"Ni": -1.65}, "vibrations": {"about": "Harmonic and unscaled. The slab is fixed but for atoms bonded to the adsorbate (unless 6.5 or more times as heavy as their partner), so some modes are partly the slab's. The zero-point change is with all of it fixed. The adsorbed list has only modes with over 12% of their kinetic energy on the adsorbate. Modes against the surface are rough, and those under 100 cm⁻¹ aren't listed.", "free_per_cm": [1028, 1026, 1025, 790, 381, 380, 380, 260, 259], "adsorbed_per_cm": [928, 854, 555, 539, 408, 329, 297, 288, 271, 264, 235, 234, 222, 190, 184, 133, 125, 124, 113, 100], "change_of_zero_point_energy_on_adsorption_eV": -0.04}, "other_relaxed_structures": [{"binding": "Its Si is bonded to 2 Ni of the surface; 2 of its F are each bonded to 1 Al of the surface.", "closest_bonds": ["adsorbate Si (which had bonds to 4 F) to surface Ni, 2.38 Å", "adsorbate F (which had bonds to 1 Si) to surface Al, 1.83 Å"], "energy_from_the_same_zero_eV": -0.5}, {"binding": "No atom of it is within bonding distance of the surface, and it has no ordinary hydrogen bond.", "energy_from_the_same_zero_eV": -0.25}], "structure": {"about": "In Å, from the slab's nearest atom, with z along the outward normal.", "cell_ang": [[11.43, 0.0, 0.0], [-5.715, 8.082, 0.0], [0.0, 0.0, 23.0]], "adsorbate": ["Si 1.44 -2.03 1.73", "F 2.61 -3.56 1.73", "F 0.26 -0.50 1.73", "F 0.42 -2.82 2.66", "F 2.45 -1.24 2.66"], "nearest_atoms_of_the_slab": ["Al 0.00 0.00 0.00", "Al 2.86 -4.06 0.00", "Ni 1.43 -2.03 -0.47", "Ni 4.35 -2.03 -0.49", "Ni -1.48 -2.03 -0.49", "Al 2.89 -0.01 -0.30", "Al -0.02 -4.05 -0.30", "Ni 1.43 2.00 -0.46", "Ni 1.43 -6.06 -0.46", "Ni -1.43 2.01 -0.44", "Al 5.73 -4.07 -0.23", "Al -2.87 0.00 -0.23"]}}, "as_the_other_functionals_relaxed_it": {"rev-vdW-DF2": {"lattice_longer_by_percent": 0.8, "bond_from_its_Si_to_Ni_ang": 2.22}}, "orbital_levels_from_the_vacuum_eV": {"about": "An empty level within 1.2 eV of the vacuum is left out.", "r²SCAN+rVV10": {"free_adsorbate": {"highest_filled": -11.15}}}, "notes_on_the_results": {"doubts": ["It counts as whole, but has 2 Si–F bonds stretched by over 18%, and so has gone part of the way to a reaction."]}, "runs_below": "They are those on the slab with its adsorbate, and any that ran out of memory. The references' had like inputs, and are left out with their warnings. The first steps were stopped after six on purpose, which the DFT code can call a failure.", "run_times": ["relaxations with a learned potential, and not DFT (69 atoms): 31 s on one shared H100.", "search for poses with the learned potential PET-MAD-S 1.6.0 and D3 (69 atoms): 750 s on 16 vCPUs (AMD EPYC).", "r²SCAN+rVV10 first steps from several poses in the DFT code, 3 runs (69 atoms): 291 to 566 s each on 8 vCPUs (AMD EPYC, Intel Xeon).", "r²SCAN+rVV10 relaxation (69 atoms): 164 s on 8 vCPUs (AMD EPYC).", "r²SCAN+rVV10 forces at displaced structures, for vibrations, in the DFT code (69 atoms): 1,311 s on 8 vCPUs (AMD EPYC).", "r²SCAN+rVV10 single point, 3 runs (69 atoms): 364 to 640 s each on 8 vCPUs (AMD EPYC, Intel Xeon).", "rev-vdW-DF2 relaxation (69 atoms): 95 s on 8 vCPUs (AMD EPYC).", "rev-vdW-DF2 single point (69 atoms): 127 s on 8 vCPUs (Intel Xeon).", "vdW-DF2 relaxation (69 atoms): 468 s on 8 vCPUs (Intel Xeon).", "vdW-DF2 single point (69 atoms): 60 s on 8 vCPUs (AMD EPYC)."]}